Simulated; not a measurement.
{"formula": "RbYTe2", "space_group": "P6_3/mmc", "property": "Seebeck coefficient against doping and temperature", "of": {"carriers": "electrons"}, "method": {"name": "Boltzmann equation at a constant relaxation time, on r²SCAN's bands with spin–orbit coupling and without rVV10", "program": "The DFT code and BoltzTraP2 26.3.1", "known_error": "In our only tests with gaps over 1 eV in r²SCAN, on three oxides and TiCoSb, whose gaps reach 2.2 eV, it fell short of all 14 measured coefficients, typically by a third. Our checks add no k-points between the lines that a note describes, so a value can occasionally be off by several times what they show, above all where many bands cross near an edge, as in a supercell."}, "notes": ["Each mass is that of one parabolic band with as many electrons and the same conductivity or Seebeck coefficient.", "The values without an axis are for grains of all orientations side by side.", "While one sign of carrier conducts, the coefficient depends on how the relaxation time changes with energy, and not on its length. The second set of values has scattering in proportion to the density of states, which in doped crystals missed measurements by more, nearly always falling short, and sometimes had the wrong sign.", "The highest power factor is sought among the dopings of 10¹⁷ to 10²¹ per cm³ that give the coefficient the carriers' own sign, and leave the Fermi level within 0.5 eV of the gap.", "Doping only moves the Fermi level in the static crystal's bands, which is crude at 10²¹ per cm³. Phonon drag and polarons are left out, and whether the crystal can be so doped or so heated isn't calculated.", "The remaining notes are on the crystal's structure and ground state.", "The gap in r²SCAN+rVV10 is typically 20 to 30% too narrow, by our tests.", "With spin–orbit coupling a gap in r²SCAN+rVV10 is usually too narrow, so it needn't be nearer the real one than the gap without."], "values": {"net_doping_per_cm3": [1e+18, 1e+19, 1e+20, 1e+21], "seebeck_coefficient_microvolt_per_K": {"300 K": [-530, -334, -152, -45], "600 K": [-625, -427, -236, -88], "900 K": [-681, -484, -289, -121]}, "seebeck_coefficient_with_scattering_by_density_of_states_microvolt_per_K": {"300 K": [-482, -286, null, -18], "600 K": [-570, -372, -182, -45], "900 K": [-621, -425, -231, -75]}, "seebeck_coefficient_by_axis_microvolt_per_K": {"a": {"300 K": [-531, -335, -154, -49], "600 K": [-629, -431, -240, -95], "900 K": [-689, -492, -297, -130]}, "c": {"300 K": [-527, -330, null, null], "600 K": [null, null, null, null], "900 K": [null, null, null, null]}}, "conductivity_over_relaxation_time_1e18_per_ohm_m_s": {"300 K": [0.053, 0.53, 5.2, 44], "600 K": [0.05, 0.49, 4.9, 43], "900 K": [0.046, 0.46, 4.6, 41]}, "conductivity_over_relaxation_time_by_axis_1e18_per_ohm_m_s": {"a": {"300 K": [0.06, 0.59, 5.8, 52], "600 K": [0.057, 0.57, 5.6, 52], "900 K": [0.054, 0.54, 5.4, 51]}, "c": {"300 K": [0.04, 0.4, 3.8, null], "600 K": [null, null, null, null], "900 K": [null, null, null, null]}}, "undoped_seebeck_coefficient_microvolt_per_K": {"600 K": null, "900 K": null}, "undoped_seebeck_coefficient_with_scattering_by_density_of_states_microvolt_per_K": {"600 K": 490, "900 K": 308}, "undoped_seebeck_coefficient_by_axis_microvolt_per_K": {"a": {"600 K": 171, "900 K": 26}, "c": {"600 K": null, "900 K": null}}, "undoped_conductivity_over_relaxation_time_1e18_per_ohm_m_s": {"600 K": 1e-05, "900 K": 0.0017}, "undoped_conductivity_over_relaxation_time_by_axis_1e18_per_ohm_m_s": {"a": {"600 K": 1.4e-05, "900 K": 0.0022}, "c": {"600 K": null, "900 K": null}}, "undoped_carriers_of_each_sign_per_cm3": {"600 K": 100000000000000.0, "900 K": 1.8e+16}, "fermi_level_above_the_conduction_band_bottom_eV": {"300 K": [-0.09, -0.03, 0.05, 0.24], "600 K": [-0.25, -0.13, 0.01, 0.23], "900 K": [-0.42, -0.24, -0.05, 0.21]}, "conductivity_mass_in_electron_masses": {"300 K": [0.53, 0.53, 0.55, 0.65], "600 K": [0.57, 0.57, 0.58, 0.66], "900 K": [0.61, 0.61, 0.62, 0.69]}, "seebeck_mass_in_electron_masses": {"300 K": [1.3, 1.3, 1.3, 1.5], "600 K": [1.4, 1.4, 1.4, 1.5], "900 K": [1.4, 1.4, 1.4, 1.5]}, "highest_power_factor_over_relaxation_time_1e10_W_per_m_K2_s": {"300 K": 12, "600 K": 34, "900 K": 61}, "doping_at_that_power_factor_per_cm3": {"300 K": 1e+20, "600 K": 5e+20, "900 K": 8e+20}, "seebeck_coefficient_at_that_power_factor_microvolt_per_K": {"300 K": -135, "600 K": -125, "900 K": -138}, "gap_of_these_bands_eV": 1.41}, "structure": {"cell": {"a": 4.48, "c": 16.929}, "sites": [["Rb", "2c", "1/3", "2/3", 0.25], ["Y", "2a", 0, 0, 0], ["Te", "4f", "1/3", "2/3", 0.6009]], "relaxed_in": "r²SCAN+rVV10", "starting_structure": "a calculated one from the Materials Project"}, "ground_state": {"method": "r²SCAN+rVV10", "program": "dft", "energy_above_hull_meV_per_atom": 0, "magnetic_order": "none"}, "notes_on_the_results": {"notes": ["The bands have a gap of 1.41 eV, against a gap of 1.69 eV without spin–orbit coupling.", "The sums count the calculated bands' states within 1.2 eV of the band edges, with BoltzTraP2's limit on the Fermi function's argument (fd._FD_XMAX) set to 60. For the second set, our script finds the mean squared velocity at each energy in bins of 0.005 meV, on up to eight randomly shifted k-meshes.", "BoltzTraP2 interpolated the bands from 125 k-points that symmetry leaves distinct, and misses further points near the edges by about 3 meV. The crystal's lattice planes lie up to 16.9 Å apart, so each k-point near a band edge was put on a line of 12 across the zone, at right angles to those planes. As a check, the sums were repeated with lines of half as many, and with a Fourier series that is smoother from one line to the next, each time with other random shifts. That changes the given tables of Seebeck coefficients and conductivities by 4% or less, with a coefficient's size taken as at least 86 μV/K and at most 500. Any that it changes by over 5%, or doesn't give, is null, as is an axis's coefficient wherever its conductivity is. So is any mass or power factor that rests on one, or itself changes by over 10%, or whose best doping isn't settled.", "The undoped values hang on the gap, and the coefficient above all on the assumption that electrons and holes have the same relaxation time. At 600 and 900 K they hold only for a perfect crystal, since a real one's defects can outnumber so few carriers. At 300 K so few carriers cross the gap that they aren't given."]}, "run_times": {"this_property": ["r²SCAN single point, 2 runs (8 atoms): 7 s (50 k-points) and 9 s (243 k-points) on 4 vCPUs (Intel Xeon).", "r²SCAN single point with band energies, 3 runs (8 atoms, 50 k-points): from 6 s (bands at 10 k-points) to 11 s (bands at 28 k-points) on 4 vCPUs (Intel Xeon), summing to 25 s.", "r²SCAN+SOC single point with band energies, 2 runs (8 atoms, 50 k-points): 13 s (bands at 24 k-points) and 26 s (bands at 78 k-points) on 16 vCPUs (Intel Xeon).", "r²SCAN+SOC single point with band energies (8 atoms, 50 k-points, bands at 69 k-points): 70 s on 4 vCPUs (Intel Xeon).", "BoltzTraP2, band interpolation and Boltzmann transport, 3 runs (8 atoms, 11 bands): from 14 s (74 irreducible k-points) to 19 s (125 irreducible k-points) on 4 vCPUs (Intel Xeon), summing to 48 s.", "Together these used 21 vCPU-minutes."]}}